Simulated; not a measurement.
{"formula": "V2MnRh", "space_group": "P4/mmm", "property": "Bader charges", "method": {"name": "r²SCAN, with Bader's analysis of the density", "program": "our DFT code", "known_error": "In our tests on over 100 crystals, our DFT code's and VASP's mean charges of an element differed by 0.01 e in the median, and by about 0.3 e at most, in perchlorates, where our DFT code's match a calculation with all the electrons."}, "notes": ["A Bader charge is not an oxidation state: in a salt it's usually smaller, and in an alloy it also counts how the atoms share the space.", "Our own script averages the atoms' charges, and gives any maximum of the density on a bond between two like atoms of a non-metal or metalloid to those atoms.", "Electrons between the atoms, as in an electride, count as an atom's unless the density has a maximum there.", "The remaining notes are on the crystal's structure and ground state.", "r²SCAN can give a metal moments that are too large, or that the real one lacks, and can choose the wrong order.", "r²SCAN's large moments on V made several metals' volumes over 5% too large in our tests."], "values": {"mean_charges_e": {"V": 0.85, "Mn": -0.51, "Rh": -1.2}, "mean_basin_volumes_Å3": {"V": 10.7, "Mn": 14.3, "Rh": 18.4}}, "structure": {"cell": {"a": 2.961, "c": 6.165}, "sites": [["V", "2g", 0, 0, 0.2395], ["Mn", "1c", 0.5, 0.5, 0], ["Rh", "1d", 0.5, 0.5, 0.5]], "relaxed_in": "r²SCAN", "starting_structure": "a calculated one from the Alexandria database"}, "ground_state": {"method": "r²SCAN", "program": "our DFT code", "energy_above_hull_meV_per_atom": 93, "magnetic_order": "ferrimagnetic"}, "run_times": {"this_property": ["Our DFT code, r²SCAN single point with Bader charges (4 atoms, 3,872 k-points, spin-polarised): 88 s on 4 vCPUs (AMD EPYC)."]}}